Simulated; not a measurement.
{"formula": "K3WO(SH)S3", "space_group": "Pmn2_1", "property": "electric field gradients and quadrupole couplings", "method": {"name": "r²SCAN+rVV10", "program": "dft", "known_error": "In our tests on 74 crystals, 83 quadrupole couplings of various elements lay typically 10% from the measured ones, and within 25% four times in five, though small ones can be far off."}, "notes": ["The gradients are for atoms at rest. Vzz is the tensor's principal value of largest size. A coupling is the size of eQVzz/h, for the isotope's tabulated quadrupole moment Q (Stone, IAEA, INDC(NDS)-0833, 2021). A site's number counts its element's sites in the structure's order.", "Spin–orbit coupling is left out, which can move the gradients at and beside W. In our tests it moved some heavy elements' by next to nothing, and Bi's in Bi₂Se₃ by over half.", "We haven't compared a gradient at W with measurement, so the known error doesn't cover it.", "Our tests had no ²H. Where water or a CH₃, NH₃ or NH₄ group turns, a measured coupling is an average, and can be far smaller.", "The remaining notes are on the crystal's structure and ground state.", "The gap in r²SCAN+rVV10 is typically 20 to 30% too narrow, by our tests."], "caution": "Some of these results are doubtful; see the notes after them.", "structure": {"cell": {"a": 9.514, "b": 6.338, "c": 8.037}, "sites": [["K", "2a", 0, -0.0006, 0], ["K", "4b", 0.2285, 0.6079, 0.2557], ["W", "2a", 0, 0.9968, 0.51], ["O", "2a", 0, 0.8681, 0.3176], ["H", "2a", 0, 0.5911, 0.8243], ["S", "2a", 0, 0.3424, 0.4767], ["S", "2a", 0, 0.4964, 0.9744], ["S", "4b", 0.1888, 0.8999, 0.6507]], "relaxed_in": "r²SCAN+rVV10", "starting_structure": "a calculated one from the Materials Project"}, "values": {"sites": {"K1": {"Vzz_1e21_V_per_m2": -1.4, "asymmetry": 0.75, "Vzz_axis": "at 50° to its shortest bond (to O)", "isotope": "39K", "quadrupole_coupling_size_MHz": 2.04, "highest_NQR_line_MHz": 1.11}, "K2": {"Vzz_1e21_V_per_m2": -1.59, "asymmetry": 0.27, "Vzz_axis": "at 41° to its shortest bond (to O)", "isotope": "39K", "quadrupole_coupling_size_MHz": 2.32, "highest_NQR_line_MHz": 1.17}, "W": {"Vzz_1e21_V_per_m2": -7.79, "asymmetry": 0.47}, "O": {"Vzz_1e21_V_per_m2": 0.45, "asymmetry": 0.83, "isotope": "17O", "quadrupole_coupling_size_MHz": 0.279, "highest_NQR_line_MHz": 0.076}, "H": {"Vzz_1e21_V_per_m2": 2.2, "asymmetry": 0.01, "isotope": "2H", "quadrupole_coupling_size_MHz": 0.152, "highest_NQR_line_MHz": 0.114}, "S1": {"Vzz_1e21_V_per_m2": -2.68, "asymmetry": 0.55, "isotope": "33S", "quadrupole_coupling_size_MHz": 4.49, "highest_NQR_line_MHz": 2.36}, "S2": {"Vzz_1e21_V_per_m2": 18.8, "asymmetry": 0.03, "isotope": "33S", "quadrupole_coupling_size_MHz": 31.5, "highest_NQR_line_MHz": 15.8}, "S3": {"Vzz_1e21_V_per_m2": -2.24, "asymmetry": 0.93, "isotope": "33S", "quadrupole_coupling_size_MHz": 3.75, "highest_NQR_line_MHz": 2.13}}}, "ground_state": {"method": "r²SCAN+rVV10", "program": "dft", "energy_above_hull_meV_per_atom": 0, "magnetic_order": "none"}, "notes_on_the_results": {"notes": ["Where the asymmetry is near 1, Vzz's sign and axis say little."]}, "run_times": {"this_property": ["r²SCAN+rVV10 single point with electric field gradients (20 atoms, 72 k-points): 13 s on 16 vCPUs (AMD EPYC)."]}}